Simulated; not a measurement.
{"series": "Adatoms on monolayer WS₂ under 4% biaxial tension", "what_changes": "what is put in", "about": "These values are gathered from the members' own records, and the series may have further members that aren't given here. A pair of members is compared in the methods that have both. The methods disagree on it if two put it in opposite orders, each by more than any stated margin, and it's otherwise too close to tell if one is within that margin. Signs are counted likewise. A percentage is null where the mean size is within the margin. Agreement between methods doesn't show that they're right.", "quantities": [{"quantity": "the neutral defect's formation energy, with every element from its own phase, in eV", "methods_and_checks": ["Plane-wave DFT, of single defects or pairs in free-standing monolayers, in cells of 72 to 252 sites at Γ, with no spin–orbit coupling. Each charge's lowest shape and spin was searched for, and charged cells are corrected to a lone defect. HSE06, r²SCAN+rVV10 and rev-vdW-DF2 are relaxed on their own lattices. The screened hybrid, whose exact exchange follows the sheet's screening, is a single point on HSE06's structure. X_Y is X on a site of Y, v a vacancy, ad an adatom and i an interstitial. The levels missed their lab check, by about 15% of the gap against 12 that were measured on substrates, and ordered those no better than chance. HSE06's type of doping was right in 24 of 26 cases. No formation energy was checked against a measurement."], "members": [{"member": "H_ad", "note": "A carrier spreads over the cell, so this value depends on the cell's size. In r²SCAN+rVV10 it moves by +0.31 eV from Γ to the zone's boundary. At the charge 0 the same atoms were 0.1 eV lower as another defect, in HSE06, which isn't counted.", "HSE06": 1.65, "r²SCAN+rVV10": 1.58, "rev-vdW-DF2": 1.63}, {"member": "C_ad", "note": "At the charge 0 the same atoms were 1.9 eV lower as another defect, in HSE06, which isn't counted.", "HSE06": 5.31, "r²SCAN+rVV10": 5.08}, {"member": "N_ad", "note": "At the charge 0 the same atoms were 0.6 eV lower as another defect, in HSE06, which isn't counted.", "HSE06": 3.75, "r²SCAN+rVV10": 3.37, "rev-vdW-DF2": 3.24}, {"member": "O_ad", "HSE06": -0.3, "r²SCAN+rVV10": -0.52, "rev-vdW-DF2": -0.52}, {"member": "F_ad", "HSE06": -0.24, "r²SCAN+rVV10": -0.51, "rev-vdW-DF2": -0.54}, {"member": "Na_ad", "note": "A carrier spreads over the cell, so this value depends on the cell's size. In r²SCAN+rVV10 it moves by +0.35 eV from Γ to the zone's boundary.", "HSE06": -0.52, "r²SCAN+rVV10": -0.75, "rev-vdW-DF2": -0.57}, {"member": "Al_ad", "note": "A carrier spreads over the cell, so this value depends on the cell's size. In r²SCAN+rVV10 it moves by +0.34 eV from Γ to the zone's boundary.", "HSE06": 1.84, "r²SCAN+rVV10": 1.89, "rev-vdW-DF2": 1.53}, {"member": "S_ad", "HSE06": 1.24, "r²SCAN+rVV10": 1.14, "rev-vdW-DF2": 1.13}, {"member": "Cl_ad", "HSE06": 0.77, "r²SCAN+rVV10": 0.47, "rev-vdW-DF2": 0.44}, {"member": "K_ad", "note": "A carrier spreads over the cell, so this value depends on the cell's size. In r²SCAN+rVV10 it moves by +0.35 eV from Γ to the zone's boundary.", "HSE06": -1.14, "r²SCAN+rVV10": -1.43, "rev-vdW-DF2": -1.2}, {"member": "Ti_ad", "note": "A carrier spreads over the cell, so this value depends on the cell's size. In r²SCAN+rVV10 it moves by +0.34 eV from Γ to the zone's boundary. At the charge 0 the same atoms were 0.2 eV lower as another defect, in HSE06, which isn't counted.", "HSE06": 2.14, "r²SCAN+rVV10": 2.36, "rev-vdW-DF2": 2.8}, {"member": "Ni_ad", "note": "Its reservoir is a metal that HSE06 suits poorly.", "HSE06": 1.57, "r²SCAN+rVV10": 1.71, "rev-vdW-DF2": 1.56}, {"member": "Cu_ad", "note": "A carrier spreads over the cell, so this value depends on the cell's size. In r²SCAN+rVV10 it moves by +0.31 eV from Γ to the zone's boundary.", "HSE06": 1.93, "r²SCAN+rVV10": 2.23, "rev-vdW-DF2": 2.18}, {"member": "Sb_ad", "note": "At the charge 0, r²SCAN+rVV10 has another shape or spin than HSE06, and rev-vdW-DF2 starts from that.", "HSE06": 2.46, "r²SCAN+rVV10": 2.56, "rev-vdW-DF2": 2.63}, {"member": "Hf_ad", "note": "In HSE06 the neutral adatom has moved one of the sheet's atoms 1.8 Å off its site, so this isn't a plain adatom's value.", "HSE06": 2.25, "r²SCAN+rVV10": 2.27, "rev-vdW-DF2": 2.23}, {"member": "W_ad", "note": "At the charge 0 the adatom has sunk in and pushed the atom under it towards the other face, nearly as a split interstitial, so this isn't a plain adatom's value. At the charge 0 the same atoms were 1.0 eV lower as another defect, in HSE06, which isn't counted.", "HSE06": 5.41, "r²SCAN+rVV10": 5.37, "rev-vdW-DF2": 5.12}, {"member": "Au_ad", "HSE06": 2.51, "r²SCAN+rVV10": 2.84, "rev-vdW-DF2": 2.52}, {"member": "Bi_ad", "note": "At the charge 0, r²SCAN+rVV10 has another shape or spin than HSE06, and rev-vdW-DF2 starts from that.", "HSE06": 2.25, "r²SCAN+rVV10": 2.27, "rev-vdW-DF2": 2.44}], "agreement": {"margin": 0.1, "all methods": {"on_each_member's_sign": {"agree": 18, "disagree": 0}, "on_each_pair's_order": {"agree": 136, "disagree": 5, "too_close_to_tell": 12}}, "r²SCAN+rVV10 against HSE06": {"on_each_member's_sign": {"agree": 18, "disagree": 0}, "on_each_pair's_order": {"agree": 143, "disagree": 0, "too_close_to_tell": 10}, "mean_difference": -0.0528, "mean_absolute_difference_as_percent_of_the_mean_size": 8.9, "mean_absolute_difference_in_changes_between_members_as_percent_of_their_mean_size": 12.5}, "rev-vdW-DF2 against HSE06": {"on_each_member's_sign": {"agree": 17, "disagree": 0}, "on_each_pair's_order": {"agree": 121, "disagree": 4, "too_close_to_tell": 11}, "mean_difference": -0.0559, "mean_absolute_difference_as_percent_of_the_mean_size": 11.0, "mean_absolute_difference_in_changes_between_members_as_percent_of_their_mean_size": 16.9}}}, {"quantity": "the (+1/0) level, in eV above the middle of each method's own gap", "methods_and_checks": ["Plane-wave DFT, of single defects or pairs in free-standing monolayers, in cells of 72 to 252 sites at Γ, with no spin–orbit coupling. Each charge's lowest shape and spin was searched for, and charged cells are corrected to a lone defect. HSE06, r²SCAN+rVV10 and rev-vdW-DF2 are relaxed on their own lattices. The screened hybrid, whose exact exchange follows the sheet's screening, is a single point on HSE06's structure. X_Y is X on a site of Y, v a vacancy, ad an adatom and i an interstitial. The levels missed their lab check, by about 15% of the gap against 12 that were measured on substrates, and ordered those no better than chance. HSE06's type of doping was right in 24 of 26 cases. No formation energy was checked against a measurement."], "members": [{"member": "H_ad", "note": "HSE06's gap is 1.38 eV. A carrier spreads over the cell, so this is a shallow, band-like level whose depth is mostly set by the cell's size, above all in the screened hybrid. In r²SCAN+rVV10 it moves by +0.31 eV from Γ to the zone's boundary. At the charge 0 the same atoms were 0.1 eV lower as another defect, in HSE06, which isn't counted.", "HSE06": 0.19, "screened hybrid": 0.19, "r²SCAN+rVV10": 0.08, "rev-vdW-DF2": 0.09}, {"member": "C_ad", "note": "HSE06's gap is 1.38 eV. At the charge +1 the same atoms were 1.3 eV lower as another defect, in r²SCAN+rVV10's rough search, though against the neutral state the counted one then gained most of that in the main cell. At the charge 0 the same atoms were 1.9 eV lower as another defect, in HSE06, which isn't counted.", "HSE06": -0.11, "screened hybrid": -0.13, "r²SCAN+rVV10": -0.19}, {"member": "N_ad", "note": "HSE06's gap is 1.38 eV. At the charge +1 the same atoms were 0.6 eV lower as another defect, in r²SCAN+rVV10's rough search, which isn't counted. At the charge 0 the same atoms were 0.6 eV lower as another defect, in HSE06, which isn't counted.", "HSE06": -0.39, "screened hybrid": -0.41, "r²SCAN+rVV10": -0.42, "rev-vdW-DF2": -0.4}, {"member": "O_ad", "note": "No such level was found in or near the gap."}, {"member": "F_ad", "note": "HSE06's gap is 1.38 eV.", "HSE06": -0.13, "screened hybrid": -0.23, "r²SCAN+rVV10": -0.26, "rev-vdW-DF2": -0.34}, {"member": "Na_ad", "note": "HSE06's gap is 1.38 eV. A carrier spreads over the cell, so this is a shallow, band-like level whose depth is mostly set by the cell's size, above all in the screened hybrid. In r²SCAN+rVV10 it moves by +0.35 eV from Γ to the zone's boundary.", "HSE06": 0.25, "screened hybrid": 0.24, "r²SCAN+rVV10": 0.13, "rev-vdW-DF2": 0.15}, {"member": "Al_ad", "note": "HSE06's gap is 1.38 eV. A carrier spreads over the cell, so this is a shallow, band-like level whose depth is mostly set by the cell's size, above all in the screened hybrid. In r²SCAN+rVV10 it moves by +0.33 eV from Γ to the zone's boundary.", "HSE06": 0.2, "screened hybrid": 0.18, "r²SCAN+rVV10": 0.08, "rev-vdW-DF2": 0.1}, {"member": "S_ad", "note": "No such level was found in or near the gap."}, {"member": "Cl_ad", "note": "HSE06's gap is 1.38 eV.", "HSE06": -0.58, "screened hybrid": -0.62, "r²SCAN+rVV10": -0.62, "rev-vdW-DF2": -0.65}, {"member": "K_ad", "note": "HSE06's gap is 1.38 eV. A carrier spreads over the cell, so this is a shallow, band-like level whose depth is mostly set by the cell's size, above all in the screened hybrid. In r²SCAN+rVV10 it moves by +0.35 eV from Γ to the zone's boundary.", "HSE06": 0.26, "screened hybrid": 0.25, "r²SCAN+rVV10": 0.15, "rev-vdW-DF2": 0.16}, {"member": "Ti_ad", "note": "HSE06's gap is 1.38 eV. A carrier spreads over the cell, so this is a shallow, band-like level whose depth is mostly set by the cell's size, above all in the screened hybrid. In r²SCAN+rVV10 it moves by +0.30 eV from Γ to the zone's boundary. At the charge 0 the same atoms were 0.2 eV lower as another defect, in HSE06, which isn't counted.", "HSE06": 0.21, "screened hybrid": 0.2, "r²SCAN+rVV10": 0.09, "rev-vdW-DF2": 0.09}, {"member": "Ni_ad", "note": "HSE06's gap is 1.38 eV.", "HSE06": -0.16, "screened hybrid": -0.68, "r²SCAN+rVV10": -0.73, "rev-vdW-DF2": -0.77}, {"member": "Cu_ad", "note": "HSE06's gap is 1.38 eV. A carrier spreads over the cell, so this is a shallow, band-like level whose depth is mostly set by the cell's size, above all in the screened hybrid. In r²SCAN+rVV10 it moves by +0.31 eV from Γ to the zone's boundary.", "HSE06": 0.21, "screened hybrid": 0.2, "r²SCAN+rVV10": 0.1, "rev-vdW-DF2": 0.11}, {"member": "Sb_ad", "note": "HSE06's gap is 1.38 eV. At the charge 0, r²SCAN+rVV10 has another shape or spin than HSE06, and rev-vdW-DF2 starts from that.", "HSE06": -0.34, "screened hybrid": -0.3, "r²SCAN+rVV10": -0.26, "rev-vdW-DF2": -0.24}, {"member": "Hf_ad", "note": "HSE06's gap is 1.38 eV. In HSE06 the neutral adatom has moved one of the sheet's atoms 1.8 Å off its site, so this isn't a plain adatom's value.", "HSE06": -0.95, "screened hybrid": -0.92, "r²SCAN+rVV10": -0.93}, {"member": "W_ad", "note": "HSE06's gap is 1.38 eV. At the charge 0 the adatom has sunk in and pushed the atom under it towards the other face, nearly as a split interstitial, so this isn't a plain adatom's value. At the charge +1 the same atoms were 0.9 eV lower as another defect, in HSE06, which isn't counted. At the charge 0 the same atoms were 1.0 eV lower as another defect, in HSE06, which isn't counted.", "HSE06": -0.61, "screened hybrid": -0.59, "r²SCAN+rVV10": -0.63, "rev-vdW-DF2": -0.65}, {"member": "Au_ad", "note": "HSE06's gap is 1.38 eV.", "HSE06": -0.35, "screened hybrid": -0.41, "r²SCAN+rVV10": -0.42, "rev-vdW-DF2": -0.42}, {"member": "Bi_ad", "note": "HSE06's gap is 1.38 eV. At the charge 0, r²SCAN+rVV10 has another shape or spin than HSE06, and rev-vdW-DF2 starts from that.", "HSE06": -0.32, "screened hybrid": -0.33, "r²SCAN+rVV10": -0.3, "rev-vdW-DF2": -0.25}], "agreement": {"margin": 0.1, "all methods": {"on_each_member's_sign": {"agree": 12, "disagree": 0, "too_close_to_tell": 4}, "on_each_pair's_order": {"agree": 84, "disagree": 6, "too_close_to_tell": 30}}, "screened hybrid against HSE06": {"on_each_member's_sign": {"agree": 16, "disagree": 0}, "on_each_pair's_order": {"agree": 87, "disagree": 4, "too_close_to_tell": 29}, "mean_difference": -0.0463, "mean_absolute_difference_as_percent_of_the_mean_size": 17.5, "mean_absolute_difference_in_changes_between_members_as_percent_of_their_mean_size": 22.7}, "r²SCAN+rVV10 against HSE06": {"on_each_member's_sign": {"agree": 12, "disagree": 0, "too_close_to_tell": 4}, "on_each_pair's_order": {"agree": 86, "disagree": 5, "too_close_to_tell": 29}, "mean_difference": -0.0944, "mean_absolute_difference_as_percent_of_the_mean_size": 33.3, "mean_absolute_difference_in_changes_between_members_as_percent_of_their_mean_size": 30.2}, "rev-vdW-DF2 against HSE06": {"on_each_member's_sign": {"agree": 11, "disagree": 0, "too_close_to_tell": 3}, "on_each_pair's_order": {"agree": 58, "disagree": 6, "too_close_to_tell": 27}, "mean_difference": -0.104, "mean_absolute_difference_as_percent_of_the_mean_size": 42.9, "mean_absolute_difference_in_changes_between_members_as_percent_of_their_mean_size": 41.0}}}, {"quantity": "the (0/-1) level, in eV above the middle of each method's own gap", "methods_and_checks": ["Plane-wave DFT, of single defects or pairs in free-standing monolayers, in cells of 72 to 252 sites at Γ, with no spin–orbit coupling. Each charge's lowest shape and spin was searched for, and charged cells are corrected to a lone defect. HSE06, r²SCAN+rVV10 and rev-vdW-DF2 are relaxed on their own lattices. The screened hybrid, whose exact exchange follows the sheet's screening, is a single point on HSE06's structure. X_Y is X on a site of Y, v a vacancy, ad an adatom and i an interstitial. The levels missed their lab check, by about 15% of the gap against 12 that were measured on substrates, and ordered those no better than chance. HSE06's type of doping was right in 24 of 26 cases. No formation energy was checked against a measurement."], "members": [{"member": "H_ad", "note": "HSE06's gap is 1.38 eV. A carrier spreads over the cell at one of the two charges, so this value depends on the cell's size. In r²SCAN+rVV10 it moves by +0.15 eV from Γ to the zone's boundary. At the charge -1, r²SCAN+rVV10 has another shape or spin than HSE06, and rev-vdW-DF2 starts from that. At the charge -1 the carrier is lower when spread over the cell in HSE06 and r²SCAN+rVV10, where a higher state that holds it is counted. At the charge 0 the same atoms were 0.1 eV lower as another defect, in HSE06, which isn't counted.", "HSE06": 1.15, "screened hybrid": 1.12, "r²SCAN+rVV10": 1.03, "rev-vdW-DF2": 0.94}, {"member": "C_ad", "note": "No such level was found in or near the gap."}, {"member": "N_ad", "note": "HSE06's gap is 1.38 eV. At the charge 0 the same atoms were 0.6 eV lower as another defect, in HSE06, which isn't counted. At the charge -1 the same atoms were 0.6 eV lower as another defect, in r²SCAN+rVV10's rough search, though against the neutral state the counted one then gained most of that in the main cell.", "HSE06": 0.37, "screened hybrid": 0.37, "r²SCAN+rVV10": 0.32, "rev-vdW-DF2": 0.27}, {"member": "O_ad", "note": "No such level was found in or near the gap."}, {"member": "F_ad", "note": "HSE06's gap is 1.38 eV.", "HSE06": 0.35, "screened hybrid": 0.31, "r²SCAN+rVV10": 0.26, "rev-vdW-DF2": 0.15}, {"member": "Na_ad", "note": "No such level was found in or near the gap."}, {"member": "Al_ad", "note": "No such level was found in or near the gap."}, {"member": "S_ad", "note": "No such level was found in or near the gap."}, {"member": "Cl_ad", "note": "HSE06's gap is 1.38 eV.", "HSE06": 0.4, "screened hybrid": 0.36, "r²SCAN+rVV10": 0.31, "rev-vdW-DF2": 0.23}, {"member": "K_ad", "note": "No such level was found in or near the gap."}, {"member": "Ti_ad", "note": "No such level was found in or near the gap."}, {"member": "Ni_ad", "note": "No such level was found in or near the gap."}, {"member": "Cu_ad", "note": "No such level was found in or near the gap."}, {"member": "Sb_ad", "note": "No such level was found in or near the gap."}, {"member": "Hf_ad", "note": "No such level was found in or near the gap."}, {"member": "W_ad", "note": "HSE06's gap is 1.38 eV. At the charges 0 and -1 the adatom has sunk in and pushed the atom under it towards the other face, nearly as a split interstitial, so this isn't a plain adatom's value. At the charge 0 the same atoms were 1.0 eV lower as another defect, in HSE06, which isn't counted.", "HSE06": 0.77, "screened hybrid": 0.76, "r²SCAN+rVV10": 0.7, "rev-vdW-DF2": 0.71}, {"member": "Au_ad", "note": "No such level was found in or near the gap."}, {"member": "Bi_ad", "note": "No such level was found in or near the gap."}], "agreement": {"margin": 0.1, "all methods": {"on_each_member's_sign": {"agree": 5, "disagree": 0}, "on_each_pair's_order": {"agree": 7, "disagree": 0, "too_close_to_tell": 3}}, "screened hybrid against HSE06": {"on_each_member's_sign": {"agree": 5, "disagree": 0}, "on_each_pair's_order": {"agree": 7, "disagree": 0, "too_close_to_tell": 3}, "mean_difference": -0.024, "mean_absolute_difference_as_percent_of_the_mean_size": 3.9, "mean_absolute_difference_in_changes_between_members_as_percent_of_their_mean_size": 5.5}, "r²SCAN+rVV10 against HSE06": {"on_each_member's_sign": {"agree": 5, "disagree": 0}, "on_each_pair's_order": {"agree": 7, "disagree": 0, "too_close_to_tell": 3}, "mean_difference": -0.084, "mean_absolute_difference_as_percent_of_the_mean_size": 13.8, "mean_absolute_difference_in_changes_between_members_as_percent_of_their_mean_size": 8.0}, "rev-vdW-DF2 against HSE06": {"on_each_member's_sign": {"agree": 5, "disagree": 0}, "on_each_pair's_order": {"agree": 7, "disagree": 0, "too_close_to_tell": 3}, "mean_difference": -0.148, "mean_absolute_difference_as_percent_of_the_mean_size": 24.3, "mean_absolute_difference_in_changes_between_members_as_percent_of_their_mean_size": 20.0}}}]}